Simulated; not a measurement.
{"formula": "Ga3AlP4", "space_group": "P-43m", "property": "a dopant's or impurity's charge states, levels and formation energy", "of": {"defect": "Ru on Al's site"}, "series": ["Guests on Al's site in Ga3AlP4 (P-43m)", "Ru on Al's site in different crystals"], "results": {"r²SCAN": {"method": {"name": "r²SCAN supercell at one k-point, searched from several starting structures in PBEsol, corrected for its size, and set against HSE06's band edges, with the energies of the states that are stable or nearly so from a larger supercell of 96 atoms", "program": "VASP 6.6.1 for the supercells and the alignment of the band edges, and our DFT code for the host's permittivities, gap in HSE06 and competing phases, with our own scripts for the search, the relaxations and the size correction", "known_error": "As it's run here, against 33 measured levels of 4d and 5d metals on a site (21 in Si or Ge), this method was 0.18 eV off on average, or 14% of the gap (35% at worst), and mostly too high, where guessing mid-gap is 26% off. Any that it didn't find in the gap (5) count as at its edge. That passed our mark. The tests of the method as it's run here weren't blind: the calculation, and our rules for which values count, were refined after results on those cases had been seen, though nothing was fitted to them. Formation energies were checked only for 8 interstitial 3d metals in Si, and were 0.43 eV (16%) from measured ones on average, and mostly too low.", "formation_energies": "They are VASP's, all lowered by 0.04 eV, which is our DFT code's difference from it on single points at a charge of 0, each with its own elements. That is because VASP's PAW files here are lighter."}, "values": {"host_band_gap_in_HSE06_eV": 2.29, "stable_charges": [1, 0, -1, -2], "transition_levels": [{"charges": "+1/0", "above_valence_band_eV": 1.12, "below_conduction_band_eV": 1.16}, {"charges": "0/-1", "above_valence_band_eV": 1.48, "below_conduction_band_eV": 0.81}, {"charges": "-1/-2", "above_valence_band_eV": 1.99, "below_conduction_band_eV": 0.3}], "formation_energy_with_fermi_level_at_valence_band_top_eV": {"+2": 1.74, "+1": 1.22, "0": 2.34, "-1": 3.83, "-2": 5.81, "-3": 8.55}, "formation_energy_with_fermi_level_in_mid_gap_eV": 2.34, "growth_for_these_energies": {"favours_the_defect": "most", "chemical_potentials_from_elements_at_0_K_eV": {"Ru": -0.7, "Al": -0.81}, "in_equilibrium_with": ["solid RuP₂ from the Materials Project", "solid AlP from the Materials Project", "solid Ru₂Al₃ from the Materials Project"]}, "unpaired_electrons": {"+1": 0, "0": 1, "-1": null, "-2": 3}, "capture_of_a_carrier": {"charge_before": 1, "captures": "electron", "zero_phonon_line_eV": 1.16, "relaxation_energy_eV": 0.2, "mean_phonon_energy_meV": 30, "huang_rhys_factor": 6.9, "classical_barrier_to_nonradiative_capture_eV": 1.13, "emission_peak_if_radiative_eV": 0.96, "emission_width_at_300_K_eV": 0.25}}, "bader_charges": {"method": "Bader's partition of r²SCAN's density in our DFT code, on VASP's structures and spins, in units of e. They are usually much smaller than formal charges.", "by_the_cell's_charge": {"+1": {"guest": 0.23, "atom_that_it_replaces": 2.21, "nearest_neighbours": [{"element": "P", "count": 4, "mean_charge": -0.65, "in_the_perfect_crystal": -1.24}]}, "0": {"guest": 0.2, "atom_that_it_replaces": 2.21, "nearest_neighbours": [{"element": "P", "count": 4, "mean_charge": -0.71, "in_the_perfect_crystal": -1.24}]}, "−1": {"guest": 0.16, "atom_that_it_replaces": 2.21, "nearest_neighbours": [{"element": "P", "count": 4, "mean_charge": -0.76, "in_the_perfect_crystal": -1.24}]}, "−2": {"guest": 0.1, "atom_that_it_replaces": 2.21, "nearest_neighbours": [{"element": "P", "count": 4, "mean_charge": -0.8, "in_the_perfect_crystal": -1.24}]}}}, "second_code": {"method": "Our DFT code repeated the stable states in r²SCAN as single points on VASP's structures and spins, with its own PAW files and its own energies of the elements. It then searched each for a lower electronic state, with the spin free and the atoms held. The structures, the band edges, any change in a larger supercell and any hydrogen-like estimate are taken from the first calculation, so those aren't checked.", "levels_above_valence_band": {"(+1/0)": {"VASP_eV": 1.12, "dft_eV": 1.12, "difference_as_percent_of_the_gap": -0.1}, "(0/−1)": {"VASP_eV": 1.48, "dft_eV": 1.47, "difference_as_percent_of_the_gap": -0.5}, "(−1/−2)": {"VASP_eV": 1.99, "dft_eV": 1.98, "difference_as_percent_of_the_gap": -0.5}}, "formation_energy_from_the_elements_in_mid_gap": {"VASP_eV": 2.49, "dft_eV": 2.46, "difference_as_percent": -1.4}, "search_by_charge": {"+1": "It found no state more than 0.05 eV lower.", "0": "It found no state more than 0.05 eV lower.", "−1": "It found no state more than 0.05 eV lower.", "−2": "It found no state more than 0.05 eV lower."}}, "g0w0": {"method": "Our DFT code ran G₀W₀ from r²SCAN, without spin–orbit coupling, on the host's own cell, with a k-mesh of 3×3×3, and on the defect's closed shells, with the supercell's 48 sites and one k-point. A closed shell's quasiparticle gives the level with the atoms held, and our own code corrects that for the cell's size, taking its charge as a point. VASP's energy of the relaxation that follows is added where an electron leaves, and subtracted where one arrives. A level that takes several electrons at once is the mean of its steps. These levels weren't converged in the cell's size or checked against measurements, and a d or f level can depend strongly on the functional from which G₀W₀ starts.", "host's_gap_eV": 2.5, "levels": {"(+1/0)": {"r²SCAN's_level_as_percent_of_HSE06's_gap": 49, "G₀W₀'s_level_above_its_valence_band_eV": 1.21, "as_percent_of_its_gap": 49, "steps": [{"from_charge": 1, "to_charge": 0, "G₀W₀'s_level_with_the_atoms_held_eV": 1.23, "r²SCAN's_relaxation_energy_eV": 0.2, "change_in_a_larger_supercell_eV": 0.19}]}}}}, "HSE06": {"method": {"name": "HSE06 supercell at one k-point, with the atoms relaxed from where r²SCAN left them after a search in PBEsol, and corrected for its size, with r²SCAN's changes of energy in a larger supercell of 96 atoms", "program": "Our DFT code, after the semilocal runs in VASP 6.6.1, with our own scripts for the search, the relaxations and the size correction", "known_error": "As it's run here, against 33 measured levels of 4d and 5d metals on a site (21 in Si or Ge), this method was 0.12 eV off on average, or 10% of the gap (32% at worst), and mostly too high, where guessing mid-gap is 26% off. Any that it didn't find in the gap (6) count as at its edge. That passed our mark. The tests of the method as it's run here weren't blind: the calculation, and our rules for which values count, were refined after results on those cases had been seen, though nothing was fitted to them."}, "values": {"host_band_gap_eV": 2.29, "stable_charges": [1, 0, -1, -2], "transition_levels": [{"charges": "+1/0", "above_valence_band_eV": 1.04, "below_conduction_band_eV": 1.25}, {"charges": "0/-1", "above_valence_band_eV": 1.41, "below_conduction_band_eV": 0.87}, {"charges": "-1/-2", "above_valence_band_eV": 1.97, "below_conduction_band_eV": 0.32}], "capture_of_a_carrier": {"charge_before": 1, "captures": "electron", "zero_phonon_line_eV": 1.25, "relaxation_energy_eV": 0.22, "mean_phonon_energy_meV": 31, "huang_rhys_factor": 7.0, "classical_barrier_to_nonradiative_capture_eV": 1.2, "emission_peak_if_radiative_eV": 1.03, "emission_width_at_300_K_eV": 0.27}}}, "DD-RSH-CAM": {"method": {"name": "DD-RSH-CAM supercell at one k-point, with the atoms relaxed from where r²SCAN left them after a search in PBEsol, and corrected for its size, with r²SCAN's changes of energy in a larger supercell of 96 atoms", "program": "Our DFT code, after the semilocal runs in VASP 6.6.1, with our own scripts for the search, the relaxations and the size correction", "known_error": "As it's run here, against 31 measured levels of 4d and 5d metals on a site (21 in Si or Ge), this method was 0.17 eV off on average, or 13% of the gap (32% at worst), and mostly too high, where guessing mid-gap is 25% off. Any that it didn't find in the gap (6) count as at its edge. That passed our mark. It gave no value for 2 more. The tests of the method as it's run here weren't blind: the calculation, and our rules for which values count, were refined after results on those cases had been seen, though nothing was fitted to them."}, "values": {"host_band_gap_eV": 2.37, "stable_charges": [1, 0, -1, -2], "transition_levels": [{"charges": "+1/0", "above_valence_band_eV": 1.09, "below_conduction_band_eV": 1.29}, {"charges": "0/-1", "above_valence_band_eV": 1.45, "below_conduction_band_eV": 0.93}, {"charges": "-1/-2", "above_valence_band_eV": 1.99, "below_conduction_band_eV": 0.38}], "capture_of_a_carrier": {"charge_before": 1, "captures": "electron", "zero_phonon_line_eV": 1.29, "relaxation_energy_eV": 0.23, "mean_phonon_energy_meV": 32, "huang_rhys_factor": 7.3, "classical_barrier_to_nonradiative_capture_eV": 1.18, "emission_peak_if_radiative_eV": 1.05, "emission_width_at_300_K_eV": 0.28}}}}, "agreement": "The functionals r²SCAN, HSE06 and DD-RSH-CAM agree that this defect can turn positive (a donor level) or negative (an acceptor level), and that it is stable at a charge of +1, 0, −1 and −2. A level counts here however deep it is, and needn't dope the crystal. Of the levels that can be compared, (+1/0) differs most: r²SCAN, HSE06 and DD-RSH-CAM put it 49%, 45% and 46% of the way up their gaps, and differ by 4% of the gap. These results aren't independent: the hybrids start from r²SCAN's structures and spins, or from each other's, and try no other charge, and r²SCAN takes HSE06's band edges.", "formation_energy_from_the_elements_in_mid_gap": {"about": "The guest comes from its element at 0 K, and any atom that it replaces returns to its own, so no compound limits their chemical potentials. The Fermi level is in the middle of HSE06's gap, and each method has its own lowest charge there. The elements have r²SCAN's structures and magnetic orders in each method, but for weak moments and moves worth under 0.05 eV, and any change that r²SCAN found in a larger supercell is added in each. Unless it's noted otherwise, the r²SCAN and rev-vdW-DF2 values are VASP's, shifted by our DFT code's difference from it on single points in r²SCAN. The HSE06 value comes from the same code and supercells as its levels, with no dispersion forces. The rev-vdW-DF2 value comes from single points in VASP on r²SCAN's structures and spins, at each charge within 0.5 eV of the lowest in r²SCAN. HSE06's and rev-vdW-DF2's formation energies haven't been checked against measurements. HSE06's value rests on elemental Ru, and a hybrid is poorly suited to a metal with partly filled d bands.", "r²SCAN": {"program": "VASP, shifted towards our DFT code", "charge": 0, "energy_eV": 2.46}, "HSE06": {"program": "our DFT code", "charge": 0, "energy_eV": 2.29, "by_charge_with_fermi_level_at_valence_band_top_eV": {"+1": 1.25, "0": 2.29, "−1": 3.7, "−2": 5.67}}, "rev-vdW-DF2": {"program": "VASP, shifted towards our DFT code", "charge": 0, "energy_eV": 2.57}, "agreement": {"on_the_sign": "they agree", "spread_eV": 0.28, "spread_as_percent_of_the_mean_size": 11}}, "explaining_quantities": {"about": "These are for the first supercell, and the charges that came out stable, except those whose energy is only an estimate. Each functional relaxes from the last one's structure, and stops once it's predicted to gain under 8 meV more (16 in r²SCAN, after its first step), so distances may be a few hundredths of an Å off its own minimum, or still the last one's. One k-point can split bonds that should be equal, by as much as 6% for a soft centre in a narrow gap, and so a splitting of that size doesn't show a real distortion. A guest's move off its site may be false too. Orbitals are Kohn–Sham ones at the supercell's one k-point, which misses the band edges, and count from that functional's own valence-band top with no correction for the cell's charge, so they aren't transition levels. The nearest atoms needn't all be bonded.", "host_band_edges_on_r²SCAN's_structure_with_the_mean_potentials_aligned": {"r²SCAN": {"valence_band_top_eV": 0.0, "conduction_band_bottom_eV": 1.89}, "HSE06": {"valence_band_top_eV": -0.26, "conduction_band_bottom_eV": 2.03}}, "host_static_permittivity_in_r²SCAN_principal_values": [10.9, 10.9, 10.9], "r²SCAN": {"moments_and_shares": "within VASP's atomic spheres", "nearest_atoms_of_the_replaced_atom_Å": {"P": [2.36, 2.36, 2.36, 2.36]}, "by_charge": {"+1": {"nearest_atoms_Å": {"P": [2.28, 2.28, 2.29, 2.29]}, "guest_off_its_site_Å": 0.01, "largest_move_of_a_host_atom_Å": 0.09, "the_cell's_moment_μB": 0, "highest_filled_orbital": {"eV": -0.43, "percent_on_the_guest": 45}, "lowest_empty_orbital": {"eV": 0.95, "percent_on_the_guest": 54}}, "0": {"nearest_atoms_Å": {"P": [2.29, 2.29, 2.3, 2.3]}, "guest_off_its_site_Å": 0.1, "largest_move_of_a_host_atom_Å": 0.14, "the_cell's_moment_μB": 1, "moment_on_the_guest_μB": 0.47, "highest_filled_orbital": {"eV": 0.7, "percent_on_the_guest": 51}, "lowest_empty_orbital": {"eV": 1.3, "percent_on_the_guest": 55}}, "-1": {"is_settled": false, "nearest_atoms_Å": {"P": [2.3, 2.3, 2.3, 2.3]}, "guest_off_its_site_Å": 0.01, "largest_move_of_a_host_atom_Å": 0.11, "the_cell's_moment_μB": 2, "moment_on_the_guest_μB": 1.01, "highest_filled_orbital": {"eV": 1.03, "percent_on_the_guest": 54}, "lowest_empty_orbital": {"eV": 1.48, "percent_on_the_guest": 55}}, "-2": {"nearest_atoms_Å": {"P": [2.31, 2.31, 2.31, 2.31]}, "guest_off_its_site_Å": 0.01, "largest_move_of_a_host_atom_Å": 0.06, "the_cell's_moment_μB": 3, "moment_on_the_guest_μB": 1.49, "highest_filled_orbital": {"eV": 1.26, "percent_on_the_guest": 55}, "lowest_empty_orbital": {"eV": 2.0, "percent_on_the_guest": 46}}}}, "HSE06": {"moments_and_shares": "Hirshfeld's and Voronoi's, in our DFT code", "nearest_atoms_of_the_replaced_atom_Å": {"P": [2.36, 2.36, 2.36, 2.36]}, "by_charge": {"+1": {"nearest_atoms_Å": {"P": [2.27, 2.27, 2.27, 2.27]}, "guest_off_its_site_Å": 0.01, "largest_move_of_a_host_atom_Å": 0.1, "the_cell's_moment_μB": 0, "highest_filled_orbital": {"eV": -0.57, "percent_on_the_guest": 17}, "lowest_empty_orbital": {"eV": 1.41, "percent_on_the_guest": 33}}, "0": {"nearest_atoms_Å": {"P": [2.28, 2.28, 2.29, 2.29]}, "guest_off_its_site_Å": 0.12, "largest_move_of_a_host_atom_Å": 0.16, "the_cell's_moment_μB": 1, "moment_on_the_guest_μB": 0.51, "highest_filled_orbital": {"eV": 0.54, "percent_on_the_guest": 29}, "lowest_empty_orbital": {"eV": 1.8, "percent_on_the_guest": 35}}, "-1": {"no_atom_moved_in_this_functional": true, "nearest_atoms_Å": {"P": [2.3, 2.3, 2.3, 2.3]}, "guest_off_its_site_Å": 0.01, "largest_move_of_a_host_atom_Å": 0.11, "the_cell's_moment_μB": 2, "moment_on_the_guest_μB": 1.11, "highest_filled_orbital": {"eV": 0.93, "percent_on_the_guest": 33}, "lowest_empty_orbital": {"eV": 1.99, "percent_on_the_guest": 35}}, "-2": {"nearest_atoms_Å": {"P": [2.31, 2.32, 2.31, 2.31]}, "guest_off_its_site_Å": 0.01, "largest_move_of_a_host_atom_Å": 0.06, "the_cell's_moment_μB": 3, "moment_on_the_guest_μB": 1.67, "highest_filled_orbital": {"eV": 1.18, "percent_on_the_guest": 34}, "lowest_empty_orbital": {"eV": 2.53, "percent_on_the_guest": 16}}}}, "DD-RSH-CAM": {"moments_and_shares": "Hirshfeld's and Voronoi's, in our DFT code", "nearest_atoms_of_the_replaced_atom_Å": {"P": [2.35, 2.35, 2.35, 2.35]}, "by_charge": {"+1": {"nearest_atoms_Å": {"P": [2.26, 2.26, 2.26, 2.27]}, "guest_off_its_site_Å": 0.01, "largest_move_of_a_host_atom_Å": 0.1, "the_cell's_moment_μB": 0, "highest_filled_orbital": {"eV": -0.6, "percent_on_the_guest": 10}, "lowest_empty_orbital": {"eV": 1.6, "percent_on_the_guest": 32}}, "0": {"nearest_atoms_Å": {"P": [2.27, 2.27, 2.29, 2.29]}, "guest_off_its_site_Å": 0.12, "largest_move_of_a_host_atom_Å": 0.15, "the_cell's_moment_μB": 1, "moment_on_the_guest_μB": 0.57, "highest_filled_orbital": {"eV": 0.48, "percent_on_the_guest": 26}, "lowest_empty_orbital": {"eV": 1.97, "percent_on_the_guest": 34}}, "-1": {"nearest_atoms_Å": {"P": [2.3, 2.31, 2.31, 2.31]}, "guest_off_its_site_Å": 0.0, "largest_move_of_a_host_atom_Å": 0.11, "the_cell's_moment_μB": 2, "moment_on_the_guest_μB": 1.24, "highest_filled_orbital": {"eV": 0.81, "percent_on_the_guest": 30}, "lowest_empty_orbital": {"eV": 2.13, "percent_on_the_guest": 33}}, "-2": {"nearest_atoms_Å": {"P": [2.32, 2.32, 2.32, 2.32]}, "guest_off_its_site_Å": 0.01, "largest_move_of_a_host_atom_Å": 0.06, "the_cell's_moment_μB": 3, "moment_on_the_guest_μB": 1.84, "highest_filled_orbital": {"eV": 1.08, "percent_on_the_guest": 31}, "lowest_empty_orbital": {"eV": 2.71, "percent_on_the_guest": 10}}}}}, "structure": {"host": {"relaxed_in": "r²SCAN", "relaxed_by": "our DFT code", "cell": {"a": 5.459}, "sites": [["Ga", "3c", 0, 0.5, 0.5], ["Al", "1a", 0, 0, 0], ["P", "4e", 0.25, 0.25, 0.25]], "starting_structure": "an ordered model of a disordered alloy, made by putting other elements into a structure from the Materials Project or the Crystallography Open Database and relaxing it with the learned potential PET-OMat"}, "defect_in_r²SCAN": {"supercell_vectors_Å": [[-5.459, -5.459, 5.459], [-5.459, 5.459, 5.459], [-5.459, 0.0, -10.919]], "the_16_nearest_atoms_from_the_guest_by_charge_Å": {"+1": [["P", 1.32, 1.32, 1.31], ["P", -1.31, 1.32, -1.32], ["P", 1.33, -1.31, -1.32], ["P", -1.32, -1.33, 1.32], ["Ga", 0.05, -2.72, 2.72], ["Ga", -2.72, -2.73, -0.04], ["Ga", -2.72, 0.03, 2.73], ["Ga", -0.03, -2.72, -2.73], ["Ga", -0.02, 2.73, 2.72], ["Ga", -2.72, 2.73, 0.02], ["Ga", 2.73, -2.72, 0.03], ["Ga", -2.72, -0.03, -2.74], ["Ga", 2.74, -0.03, 2.72], ["Ga", 2.74, 2.73, -0.04], ["Ga", 0.04, 2.73, -2.74], ["Ga", 2.74, 0.03, -2.74]], "0": [["P", 1.29, 1.39, 1.28], ["P", -1.3, 1.39, -1.27], ["P", 1.4, -1.19, -1.38], ["P", -1.4, -1.19, 1.39], ["Ga", 0.0, -2.6, -2.72], ["Ga", 0.0, -2.59, 2.72], ["Ga", -2.73, -2.6, 0.0], ["Ga", 2.74, -2.6, 0.0], ["Ga", -2.71, 0.09, -2.7], ["Ga", 2.71, 0.09, 2.7], ["Ga", 0.01, 2.8, -2.7], ["Ga", 0.0, 2.8, 2.7], ["Ga", 2.71, 2.81, -0.02], ["Ga", -2.72, 2.81, 0.02], ["Ga", 2.77, 0.12, -2.77], ["Ga", -2.77, 0.11, 2.77]], "-1, not settled": [["P", 1.36, 1.26, 1.36], ["P", 1.36, -1.26, -1.36], ["P", -1.36, -1.26, 1.36], ["P", -1.36, 1.26, -1.36], ["Ga", 2.71, 2.68, 0.02], ["Ga", -2.7, 2.68, -0.02], ["Ga", -0.02, 2.68, -2.7], ["Ga", -2.71, -2.68, 0.02], ["Ga", 0.02, 2.68, 2.7], ["Ga", 0.02, -2.68, -2.71], ["Ga", -0.01, -2.68, 2.71], ["Ga", 2.72, -2.68, -0.02], ["Ga", -2.75, 0.01, -2.76], ["Ga", 2.76, 0.01, 2.76], ["Ga", -2.76, -0.02, 2.76], ["Ga", 2.77, -0.02, -2.76]], "-2": [["P", -1.33, 1.34, -1.34], ["P", 1.33, 1.34, 1.33], ["P", 1.33, -1.33, -1.33], ["P", -1.33, -1.34, 1.33], ["Ga", -2.71, -0.04, 2.7], ["Ga", 2.71, 0.04, 2.71], ["Ga", -2.7, 0.04, -2.71], ["Ga", -2.7, 2.72, -0.03], ["Ga", 0.03, 2.72, 2.7], ["Ga", 2.71, -0.04, -2.71], ["Ga", 2.7, 2.72, 0.03], ["Ga", -0.03, 2.72, -2.71], ["Ga", -0.04, -2.72, 2.72], ["Ga", -2.71, -2.72, 0.04], ["Ga", 2.71, -2.72, -0.05], ["Ga", 0.05, -2.71, -2.72]]}}}, "notes": {"on all the methods": ["Charges from +3 to −3 were calculated, in a supercell of 48 atoms whose images lie 9.5 Å apart. There, at one mean-value k-point, away from Γ, VASP relaxed 48 defect structures with PBEsol, and then, with r²SCAN, the best at each charge that the defect held. A relaxation stops, often at its first step in the second functional, once it is predicted to gain under 4 meV more in the first or 8 meV in the second (16 after its first step), and that gain is counted. One that runs out of steps may have up to 50 meV left. The size correction (after Kumagai and Oba) uses a static permittivity of 10.9. Of the structures in PBEsol, 20 began from random distortions, at charges of +1, 0, −1, −2 and −3. Where PBEsol left other forms near the best there, the lowest few were relaxed in r²SCAN too. That stage found no clearly lower state that is counted.", "Only the nearest neighbours are listed, so longer bonds may be left out.", "Every value leaves out spin–orbit coupling, which in r²SCAN narrows the host's gap by 0.02 eV (1%).", "The host was relaxed with its symmetry kept. On a coarser k-mesh that both codes took, VASP's gap with the supercell's PAW files differs from our DFT code's in HSE06 by +0.000 eV (+0.0%), and in DD-RSH-CAM by +0.007 eV (+0.3%).", "DD-RSH-CAM's share of exact exchange comes from the electronic permittivity in r²SCAN, and wasn't made self-consistent. Fitted to the screening in the random-phase approximation on r²SCAN's bands, its inverse range is 1.25 Å⁻¹.", "The search can still miss a lower structure. In 91 settled defects of a random sample, twelve further random starting structures at each charge that they held lowered the least energy at some Fermi level by over 0.1 eV in 11, in r²SCAN's first supercell. The median of those falls was 0.4 eV (17% of the gap), and the largest 1.9 eV. Counting unstable charges too, 27 of 424 states fell by over 0.1 eV. This record's values include no such further random structures.", "To scale any error here, 0.1 eV is 4.4% of this crystal's gap in HSE06. The tests and other runs of ours that the methods' notes cite mostly used earlier builds of the programs."], "on r²SCAN": ["Aligned by the mean electrostatic potential, HSE06's valence-band top lies 0.26 eV below r²SCAN's, and its conduction-band bottom 0.14 eV above r²SCAN's, whose gap is 1.89 eV with the supercell's settings. Unless it is said below, a deep level stays put while those edges move, so its depth changes by that edge's shift.", "With r²SCAN, VASP also relaxed the states that are stable or nearly so in a larger supercell, of 96 atoms whose images lie 13.4 Å apart, and corrected them likewise. That changed their energies by −0.22 eV at +1, −0.03 eV at 0, −0.09 eV at −1 and −0.10 eV at −2. The results include those changes, while the structures and the relaxation that follows a capture are the first cell's. Any other charge takes the change of the nearest one that was repeated. Counting from the valence-band top, the first cell alone gave (+1/0) at 0.93 eV; (0/−1) at 1.55 eV; (−1/−2) at 1.99 eV. A still larger cell might move (+1/0) by up to as much again, either way.", "At a charge of −1, with two unpaired electrons and 74% of the atoms' spin on one Ru, it has 4 P at 2.30 Å, where Al had 4 P at 2.36 Å. At a charge of −2, with three unpaired electrons and 74% of the atoms' spin on one Ru, it has 4 P at 2.31 Å, where Al had 4 P at 2.36 Å. At a charge of 0, with one unpaired electron and 66% of the atoms' spin on one Ru, it has 4 P at 2.29 Å, where Al had 4 P at 2.36 Å. At a charge of +1, it has 4 P at 2.28 Å, where Al had 4 P at 2.36 Å.", "These energies put the crystal 3 meV per atom above its competing phases of other formulas, which is within the functional's error, so it is taken as level with them, which narrows the chemical potentials' range or fixes them.", "At a charge of +1 the defect can capture an electron from the conduction-band bottom, which frees 1.16 eV. The atoms then move, by 2.0 amu^½ Å in mass-weighted distance, and give 0.20 eV to phonons, so the emission peaks at 0.96 eV. Of that relaxation, 0.04 eV is the correction for the cell's size, mostly for the ions' polarisation beyond it. The motion and its forces are only those within the cell. By the forces that set off that motion, the phonons' mean energy is 30 meV, and so the Huang–Rhys factor is 6.9. That makes the band 0.18 eV wide at half its height in the cold, and 0.25 eV at 300 K. The two states' parabolas cross 1.1 eV up, which is the classical barrier to capture without light. Any error in HSE06's gap passes into these energies. Stiff modes rule the phonons' mean energy, so the Huang–Rhys factor is a lower bound. This isn't the light of a transition within Ru's own d or f shells, which wasn't calculated. In our tests of an earlier version of this method in GaN, emission peaks were 0.15 to 0.9 eV too low, or 4 to 26% of its gap.", "Where Ru has a partly filled d or f shell, its levels are less sure, since r²SCAN misplaces such a shell. The spin isn't settled, since in the first supercell, with no unpaired electrons the charge of −1 lies only about 0.01 eV higher than with two. That near the conduction-band bottom, and at so high a charge, (−1/−2) may not lie in the gap at all, given the error of the correction for the cell's size.", "With the Fermi level at the valence-band top, the formation energy is 2.55 eV at a charge of +3. By these runs that charge is never stable, and in a larger cell the defect may not keep it.", "The chemical potentials rest on energies at 0 K in r²SCAN, by our DFT code, of the elements, the host and any competing phases, each relaxed within its symmetry and searched for lower magnetic states in small cells. Those phases were picked from lists of known and predicted crystals by earlier calculations and learned potentials' estimates, so one may have been missed. Unmeasured cells that seem to be only the host with a little of the guest weren't counted."], "on HSE06": ["Our DFT code then relaxed the perfect cell and ten of the defect's structures in HSE06, on the same lattice. The perfect cell's atoms hardly moved. The valence-band top and the gap of 2.29 eV are HSE06's by our DFT code for the crystal's own cell, whose atoms were relaxed likewise, but on a k-mesh and with its symmetry kept. That hardly changed the gap.", "At each structure's end our DFT code searched for a lower electronic state, with the net spin free. The atoms were held in that search, so it can miss a state that is lower only once they have moved. For the states that count it found none more than 0.03 eV lower.", "With r²SCAN, VASP also relaxed the states that are stable or nearly so in a larger supercell, of 96 atoms whose images lie 13.4 Å apart, and corrected them likewise. That changed their energies by −0.22 eV at +1, −0.03 eV at 0, −0.09 eV at −1 and −0.10 eV at −2. HSE06 wasn't run in that cell, and its energies at those charges are given the same changes. A still larger cell might move a level by up to as much again, either way. Any other charge takes the change of the nearest one that was repeated.", "As the Fermi level rises through the gap, the defect's charge goes from +1 to 0, then −1, then −2. (+1/0) lies 1.04 eV above the valence-band top and 1.25 eV below the conduction-band bottom. (0/−1) lies 1.41 eV above the valence-band top and 0.87 eV below the conduction-band bottom. (−1/−2) lies 1.97 eV above the valence-band top and 0.32 eV below the conduction-band bottom.", "Counting from the valence-band top, the study from r²SCAN's energies, in the same gap, has (+1/0) at 1.12 eV; (0/−1) at 1.48 eV; (−1/−2) at 1.99 eV.", "At a charge of −1, with two unpaired electrons and 56% of the atoms' spin on one Ru, it has 4 P at 2.30 Å, where Al had 4 P at 2.36 Å. At a charge of 0, with one unpaired electron and 51% of the atoms' spin on one Ru, it has 4 P at 2.29 Å, where Al had 4 P at 2.36 Å. At a charge of −2, with three unpaired electrons and 56% of the atoms' spin on one Ru, it has 4 P at 2.31 Å, where Al had 4 P at 2.36 Å. At a charge of +1, it has 4 P at 2.27 Å, where Al had 4 P at 2.36 Å.", "The defect's own relaxation in HSE06 gained 0.02 eV at +3, 0.01 eV at +2, 0.01 eV at +1, 0.00 eV at 0, 0.00 eV at −1, 0.00 eV at −2 and 0.01 eV at −3.", "At a charge of +1 the defect can capture an electron from the conduction-band bottom, which frees 1.25 eV. The atoms then move, by 2.3 amu^½ Å in mass-weighted distance, and give 0.22 eV to phonons, so the emission peaks at 1.03 eV. Of that relaxation, 0.04 eV is the correction for the cell's size, mostly for the ions' polarisation beyond it. The motion and its forces are only those within the cell. By the forces that set off that motion, the phonons' mean energy is 31 meV, and so the Huang–Rhys factor is 7.0. That makes the band 0.20 eV wide at half its height in the cold, and 0.27 eV at 300 K. The two states' parabolas cross 1.2 eV up, which is the classical barrier to capture without light. Any error in HSE06's gap passes into these energies. Stiff modes rule the phonons' mean energy, so the Huang–Rhys factor is a lower bound. This isn't the light of a transition within Ru's own d or f shells, which wasn't calculated. This hybrid's light, as it's calculated here, wasn't checked against measurement.", "Where Ru has a partly filled d or f shell, its levels are less sure, since its starting structures and spins come from semilocal functionals, and a hybrid too can misplace such a shell."], "on DD-RSH-CAM": ["Our DFT code then relaxed the perfect cell and ten of the defect's structures in DD-RSH-CAM, on the same lattice. The perfect cell's atoms moved by up to 0.01 Å, which gained 0.01 eV, and the defect's structures were given the same moves beforehand. The valence-band top and the gap of 2.38 eV are DD-RSH-CAM's by our DFT code for the crystal's own cell, whose atoms were relaxed likewise, but on a k-mesh and with its symmetry kept. That widened the gap by 0.01 eV. DD-RSH-CAM's share of exact exchange falls from 100% at short range to 11% at long range, which is the inverse of the crystal's electronic permittivity, and is half way between at 0.4 Å.", "At each structure's end our DFT code searched for a lower electronic state, with the net spin free. The atoms were held in that search, so it can miss a state that is lower only once they have moved. For the states that count it found none more than 0.03 eV lower.", "With r²SCAN, VASP also relaxed the states that are stable or nearly so in a larger supercell, of 96 atoms whose images lie 13.4 Å apart, and corrected them likewise. That changed their energies by −0.22 eV at +1, −0.03 eV at 0, −0.09 eV at −1 and −0.10 eV at −2. DD-RSH-CAM wasn't run in that cell, and its energies at those charges are given the same changes. A still larger cell might move a level by up to as much again, either way. Any other charge takes the change of the nearest one that was repeated.", "As the Fermi level rises through the gap, the defect's charge goes from +1 to 0, then −1, then −2. (+1/0) lies 1.09 eV above the valence-band top and 1.29 eV below the conduction-band bottom. (0/−1) lies 1.45 eV above the valence-band top and 0.93 eV below the conduction-band bottom. (−1/−2) lies 1.99 eV above the valence-band top and 0.38 eV below the conduction-band bottom.", "Counting from the valence-band top, the study from r²SCAN's energies, in HSE06's gap of 2.3 eV, has (+1/0) at 1.12 eV; (0/−1) at 1.48 eV; (−1/−2) at 1.99 eV. That puts (+1/0) 1.16 eV, (0/−1) 0.81 eV and (−1/−2) 0.30 eV below HSE06's conduction-band bottom.", "At a charge of −1, with two unpaired electrons and 62% of the atoms' spin on one Ru, it has 4 P at 2.31 Å, where Al had 4 P at 2.35 Å. At a charge of 0, with one unpaired electron and 58% of the atoms' spin on one Ru, it has 4 P at 2.28 Å, where Al had 4 P at 2.35 Å. At a charge of −2, with three unpaired electrons and 61% of the atoms' spin on one Ru, it has 4 P at 2.32 Å, where Al had 4 P at 2.35 Å. At a charge of +1, it has 4 P at 2.26 Å, where Al had 4 P at 2.35 Å.", "The defect's own relaxation in DD-RSH-CAM gained 0.02 eV at +3, 0.01 eV at +2, 0.01 eV at +1, 0.01 eV at 0, 0.01 eV at −1, 0.03 eV at −2 and 0.01 eV at −3.", "At a charge of +1 the defect can capture an electron from the conduction-band bottom, which frees 1.29 eV. The atoms then move, by 2.4 amu^½ Å in mass-weighted distance, and give 0.23 eV to phonons, so the emission peaks at 1.05 eV. Of that relaxation, 0.04 eV is the correction for the cell's size, mostly for the ions' polarisation beyond it. The motion and its forces are only those within the cell. By the forces that set off that motion, the phonons' mean energy is 32 meV, and so the Huang–Rhys factor is 7.3. That makes the band 0.20 eV wide at half its height in the cold, and 0.28 eV at 300 K. The two states' parabolas cross 1.2 eV up, which is the classical barrier to capture without light. Any error in DD-RSH-CAM's gap passes into these energies. Stiff modes rule the phonons' mean energy, so the Huang–Rhys factor is a lower bound. This isn't the light of a transition within Ru's own d or f shells, which wasn't calculated. This hybrid's light, as it's calculated here, wasn't checked against measurement.", "Where Ru has a partly filled d or f shell, its levels are less sure, since its starting structures and spins come from semilocal functionals, and a hybrid too can misplace such a shell."]}, "run_times": ["HSE06 single point, with a search for lower states, in our DFT code, 2 runs (48 atoms): 100 to 238 s each on 8 vCPUs (AMD EPYC).", "HSE06 relaxation, with a search for lower states, in our DFT code, 11 runs (48 atoms): 134 to 1,889 s each on 8 vCPUs (AMD EPYC, Intel Xeon).", "HSE06 band edges of the host in our DFT code, 2 runs (8 atoms): 13 s each on 16 vCPUs (AMD EPYC).", "HSE06 relaxation of the host's own cell in our DFT code (8 atoms): 9 s on 8 vCPUs (AMD EPYC).", "DD-RSH-CAM single point, with a search for lower states, in our DFT code, 2 runs (48 atoms): 170 to 357 s each on 8 vCPUs (AMD EPYC, Intel Xeon).", "DD-RSH-CAM relaxation, with a search for lower states, in our DFT code, 11 runs (48 atoms): 154 to 1,874 s each on 8 vCPUs (AMD EPYC, Intel Xeon).", "DD-RSH-CAM band edges of the host in our DFT code, 2 runs (8 atoms): 11 s each on 16 vCPUs (AMD EPYC).", "DD-RSH-CAM relaxation of the host's own cell in our DFT code (8 atoms): 35 s on 8 vCPUs (Intel Xeon).", "HSE06 single point of a reference in our DFT code, 2 runs (1 to 2 atoms): 7 to 35 s each on 8 vCPUs (AMD EPYC).", "r²SCAN single point, with a search for lower states, in our DFT code, 5 runs (48 atoms): 29 to 47 s each on 8 vCPUs (AMD EPYC).", "r²SCAN single point of a reference in our DFT code, 2 runs (1 to 2 atoms): 3 to 6 s each on 8 vCPUs (AMD EPYC).", "G₀W₀ of the host in our DFT code (8 atoms): 7 s on 16 vCPUs (AMD EPYC).", "G₀W₀ of a doped supercell in our DFT code (48 atoms): 42 s on 16 vCPUs (Intel Xeon)."]}